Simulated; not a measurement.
{"formula": "Ba2SrSc2O6", "space_group": "I4/mmm", "property": "dielectric response", "method": {"name": "r²SCAN perturbation theory, at 0 K", "program": "dft", "known_error": "In our tests against measurements, in r²SCAN, electronic permittivities under 5, in transition metals' compounds, were typically 10% off (4 crystals), and static ones under 20 were 4% off (85, mostly measured at room temperature)."}, "notes": ["The indices and the reflectance, at normal incidence, hold well below the gap and above the vibrations, and the polarisability is by Clausius and Mossotti's relation. A single permittivity is a mean over directions, and the single index and the reflectance follow from the mean electronic permittivity. The principal indices are listed lowest first, and the birefringence is their spread.", "Tensors have x along a and y in the plane of a and b, and a Born tensor is that of the atom at its site's listed position, with a row for each direction of the field. An element's sites are numbered in the structure's order.", "The listed frequencies are harmonic, at Γ and transverse, with each degenerate set given once. Stability away from Γ wasn't calculated.", "The remaining notes are on the crystal's structure and ground state.", "The gap in r²SCAN is typically 20 to 30% too narrow, by our tests."], "values": {"static_permittivity": 17.9, "electronic_permittivity": 3.95, "ionic_permittivity": 14.0, "refractive_index": 1.99, "principal_refractive_indices": [1.975, 1.993, 1.993], "birefringence": 0.018, "reflectance_below_the_gap": 0.109, "electronic_polarisability_Å3_per_formula_unit": 20.8, "static_permittivity_tensor": [[19.2, 0, 0], [0, 19.2, 0], [0, 0, 15.5]], "electronic_permittivity_tensor": [[3.97, 0, 0], [0, 3.97, 0], [0, 0, 3.9]], "born_charges_e": [{"site": "Ba", "mean": 2.58, "tensor": [[2.5, 0, 0], [0, 2.5, 0], [0, 0, 2.72]]}, {"site": "Sr", "mean": 2.52, "tensor": [[2.21, 0, 0], [0, 2.21, 0], [0, 0, 3.14]]}, {"site": "Sc", "mean": 3.56, "tensor": [[4.07, 0, 0], [0, 4.07, 0], [0, 0, 2.54]]}, {"site": "O1", "mean": -2.34, "tensor": [[-2.01, 0, 0], [0, -2.01, 0], [0, 0, -3.01]]}, {"site": "O2", "mean": -2.53, "tensor": [[-3.51, 0, 0], [0, -2.15, 0], [0, 0, -1.91]]}], "infrared_active_frequencies_cm-1": [101, 137, 165, 185, 220, 304, 392, 483, 576], "permittivity_that_each_adds": [2.09, 2.25, 3.43, 0.83, 0.03, 3.79, 0.49, 0.8, 0.28], "other_optical_frequencies_cm-1": [69, 132, 142, 184, 200, 229, 264, 309, 427, 478, 619], "highest_polar_longitudinal_frequency_cm-1": 662}, "structure": {"cell": {"a": 4.109, "c": 20.813}, "sites": [["Ba", "4e", 0, 0, 0.1801], ["Sr", "2a", 0, 0, 0], ["Sc", "4e", 0, 0, 0.4031], ["O", "4e", 0, 0, 0.3082], ["O", "8g", 0, 0.5, 0.079]], "relaxed_in": "r²SCAN", "starting_structure": "a calculated one from the Open Quantum Materials Database"}, "ground_state": {"method": "r²SCAN", "program": "dft", "energy_above_hull_meV_per_atom": 0, "magnetic_order": "none"}, "notes_on_the_results": {"notes": ["Of the 14.0 that the ions add to the mean permittivity, 3.79 comes from the vibration at 304 cm⁻¹ (kinetic energy 52% O and 47% Sc), 3.43 from that at 165 cm⁻¹ (53% O, 31% Sr and 11% Sc) and 2.25 from that at 137 cm⁻¹ (45% Ba, 35% O and 17% Sc). The lowest vibration that adds 0.1 or more is at 101 cm⁻¹ (44% Ba and 43% Sr), and adds 2.09. The polar vibrations' mean frequency, weighted by what each adds and taken over inverse squares, is 163 cm⁻¹.", "The lowest optical vibration's kinetic energy is 80% Ba and 12% Sc, and the highest one's 72% O and 28% Sc.", "The structure's symmetry forbids piezoelectricity."]}, "run_times": {"this_property": ["r²SCAN DFPT Γ-point phonons, permittivity and Born charges with their ground state (11 atoms, 64 k-points, further k-points of its own for the field's response): 19 s on 16 vCPUs (AMD EPYC)."]}}